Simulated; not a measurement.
{"material": "amorphous Co₇₅Hf₁₄B₁₁", "nominal_atomic_percent": {"B": 11.0, "Co": 75.0, "Hf": 14.0}, "how_its_cells_were_made": "The learned potential PET-OMat-S 1.0 cooled 4 melts of about 100 atoms (starting temperature 3600 to 4000 K) at 99 to 110 K/ps, with its pressure corrected to DFT's, to 45% of their starting temperature, and then to 300 K in a few ps. VASP, in r²SCAN at one k-point, with collinear spin from a ferromagnetic start, then relaxed each glass's atoms and volume at 0 K. So fast a quench leaves more disorder than a real glass has, and the composition may really crystallise or unmix.", "cell": "Number 3 of 4. One cell's values scatter about the glass's.", "atoms_in_the_cell": {"B": 11, "Co": 75, "Hf": 14}, "structure": {"method": "A learned potential's quench, relaxed in r²SCAN by VASP.", "cubic_cell_side_angstrom": 10.504, "positions_angstrom": {"B": [[1.13, 8.31, 10.42], [5.78, 9.78, 9.11], [6.34, 0.59, 5.49], [2.41, 0.39, 4.78], [0.46, 3.16, 10.4], [8.96, 10.26, 0.54], [4.34, 0.82, 7.2], [8.37, 5.52, 6.54], [5.64, 6.42, 9.44], [1.28, 1.53, 10.22], [6.69, 5.68, 4.17]], "Co": [[8.74, 8.04, 5.85], [4.76, 8.24, 9.75], [0.51, 4.76, 9.1], [8.59, 1.44, 8.3], [4.8, 4.67, 8.92], [8.47, 4.18, 3.06], [0.44, 7.1, 4.82], [10.39, 5.91, 6.85], [0.71, 6.38, 0.65], [9.07, 8.36, 3.41], [4.56, 7.92, 5.42], [1.23, 2.14, 4.75], [6.45, 9.18, 5.85], [7.25, 5.77, 8.3], [4.98, 6.47, 3.38], [4.04, 4.1, 0.71], [5.82, 10.38, 0.53], [5.05, 6.15, 0.85], [2.82, 1.99, 1.13], [6.81, 7.95, 3.98], [4.22, 10.38, 5.44], [10.02, 4.13, 4.98], [2.43, 3.13, 9.43], [6.72, 6.67, 6.07], [9.74, 1.51, 0.15], [9.7, 4.41, 1.05], [6.49, 2.24, 3.96], [7.39, 4.11, 5.33], [7.07, 7.61, 10.22], [2.81, 6.68, 4.28], [4.27, 9.22, 7.51], [2.45, 6.97, 6.76], [8.7, 6.1, 4.58], [1.78, 0.28, 2.96], [7.97, 10.41, 4.27], [7.61, 9.31, 1.74], [7.81, 9.82, 9.47], [1.01, 5.03, 3.11], [4.93, 2.4, 9.96], [9.57, 8.3, 0.51], [3.65, 1.53, 3.61], [3.64, 10.4, 1.64], [3.58, 8.74, 3.37], [0.99, 3.56, 6.93], [6.55, 8.31, 7.92], [9.11, 2.09, 4.17], [6.05, 4.25, 2.83], [5.27, 8.29, 1.7], [10.05, 1.73, 6.4], [8.81, 7.84, 8.29], [8.51, 10.06, 6.94], [3.07, 3.01, 5.69], [1.18, 10.29, 0.69], [4.69, 6.82, 7.66], [9.01, 6.08, 9.97], [2.83, 4.77, 7.56], [8.87, 3.54, 9.54], [9.14, 3.83, 7.3], [7.07, 1.65, 10.01], [2.96, 6.34, 1.95], [9.81, 10.41, 2.33], [2.25, 8.76, 8.65], [1.76, 4.35, 0.93], [2.27, 8.87, 5.4], [6.23, 0.49, 7.64], [5.2, 2.13, 1.77], [0.38, 8.42, 6.9], [3.97, 2.67, 7.83], [5.2, 2.21, 5.83], [9.85, 6.38, 2.53], [0.26, 2.25, 8.59], [0.41, 7.14, 8.89], [3.0, 8.4, 0.7], [1.77, 4.98, 5.33], [7.77, 1.81, 6.04]], "Hf": [[3.53, 0.32, 9.58], [5.66, 10.31, 3.28], [7.48, 6.61, 1.97], [6.61, 3.21, 7.84], [7.88, 1.66, 1.88], [10.37, 10.03, 8.95], [2.87, 6.26, 9.66], [0.48, 2.39, 2.31], [4.75, 5.02, 5.79], [1.97, 0.8, 7.04], [10.48, 10.15, 4.89], [1.11, 8.28, 2.53], [6.77, 4.27, 0.25], [3.41, 3.98, 3.19]]}}, "density": {"method": "The volume that VASP's r²SCAN gave after the learned potential's quench.", "known_error": "Against 31 measured amorphous metals it was 3% high on average, and its root-mean-square error in a change was 9%.", "g_per_cm3": 10.1}}